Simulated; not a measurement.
{"material": "amorphous La₅₈Zr₄₂ oxide", "nominal_atomic_percent": {"La": 21.4, "O": 63.1, "Zr": 15.5}, "how_its_cells_were_made": "The learned potential PET-MAD-S 1.6 cooled 6 melts of about 102 atoms (starting temperature 4000 to 4500 K) at 87 to 99 K/ps, with its pressure corrected to DFT's, to 45% of their starting temperature, and then to 300 K in a few ps. VASP, in r²SCAN+rVV10 without spin, then relaxed each glass's atoms and volume at 0 K. Springs kept the hot anions from pairing. So fast a quench leaves more disorder than a real glass has, and the composition may really crystallise or unmix.", "cell": "Number 6 of 6. One cell's values scatter about the glass's.", "atoms_in_the_cell": {"La": 22, "O": 63, "Zr": 15}, "structure": {"method": "A learned potential's quench, last relaxed in r²SCAN+rVV10 by our DFT code.", "cubic_cell_side_angstrom": 11.444, "positions_angstrom": {"La": [[5.72, 7.48, 5.77], [3.34, 10.66, 11.34], [5.77, 2.19, 9.9], [11.04, 5.04, 1.54], [0.35, 5.71, 9.21], [0.2, 10.3, 9.73], [6.76, 4.8, 1.43], [1.83, 2.36, 4.09], [9.18, 7.99, 0.11], [3.32, 4.26, 7.51], [3.3, 10.09, 4.11], [5.69, 8.58, 1.8], [3.9, 7.43, 9.54], [9.36, 7.93, 6.94], [11.29, 2.35, 7.17], [8.96, 2.67, 4.04], [3.29, 5.88, 3.49], [3.27, 11.03, 7.53], [8.3, 0.29, 0.48], [1.39, 2.33, 10.58], [8.38, 10.53, 4.09], [5.47, 1.31, 2.44]], "O": [[4.15, 10.85, 2.15], [3.71, 8.33, 0.5], [9.85, 3.8, 8.39], [3.57, 8.72, 6.47], [8.39, 5.55, 11.1], [1.07, 0.32, 0.44], [1.26, 0.16, 3.49], [7.14, 10.52, 2.05], [4.88, 2.79, 6.46], [1.31, 6.59, 2.24], [4.42, 5.43, 5.58], [6.82, 8.28, 10.33], [2.09, 3.57, 1.02], [7.87, 2.57, 11.25], [4.65, 11.44, 5.46], [0.29, 4.12, 3.6], [2.41, 6.48, 7.97], [7.22, 4.11, 8.86], [8.74, 6.26, 8.5], [4.39, 8.03, 3.7], [7.29, 3.38, 5.81], [9.77, 0.87, 2.29], [1.07, 9.16, 1.8], [7.56, 8.4, 4.41], [4.34, 9.68, 9.29], [1.24, 3.65, 8.63], [10.6, 0.65, 8.61], [10.11, 10.18, 0.42], [2.4, 5.96, 10.84], [6.75, 3.16, 3.08], [7.48, 7.16, 1.76], [10.59, 1.22, 5.11], [9.97, 4.05, 5.84], [6.43, 5.73, 3.83], [7.94, 11.32, 9.68], [10.03, 7.35, 2.23], [5.64, 0.03, 11.03], [1.8, 8.75, 10.21], [8.98, 4.79, 2.79], [1.24, 9.16, 4.83], [8.07, 1.08, 6.97], [1.61, 0.76, 6.12], [5.4, 5.55, 10.6], [7.98, 6.18, 5.92], [11.39, 6.61, 7.06], [2.32, 0.42, 9.46], [3.69, 3.32, 9.81], [7.0, 0.93, 4.38], [7.29, 9.64, 7.58], [5.14, 2.94, 0.67], [11.27, 6.92, 11.22], [9.8, 9.22, 8.91], [10.29, 6.9, 4.66], [5.68, 6.71, 8.03], [9.82, 10.2, 6.17], [1.52, 3.91, 5.93], [4.49, 5.61, 1.63], [1.0, 9.67, 7.34], [5.52, 0.46, 8.15], [1.5, 6.72, 4.85], [10.83, 3.8, 10.98], [4.05, 3.12, 3.73], [10.6, 9.87, 3.57]], "Zr": [[6.14, 1.2, 6.28], [0.09, 5.26, 5.3], [8.37, 4.58, 7.1], [6.92, 6.28, 9.52], [1.73, 7.94, 6.6], [8.4, 6.65, 3.62], [0.18, 10.9, 5.39], [5.67, 4.0, 4.72], [8.95, 3.85, 10.2], [8.95, 11.05, 7.92], [6.31, 10.14, 9.3], [0.18, 8.0, 3.39], [3.71, 4.43, 0.17], [1.72, 7.64, 0.47], [11.38, 11.04, 1.94]]}}, "density": {"method": "The volume that VASP's r²SCAN+rVV10 gave after the learned potential's quench.", "known_error": "It was 4% from the measured density (root mean square) in 45 oxide glasses and dense films.", "g_per_cm3": 6.02}, "thermal_conductivity": {"method": "Calculated by the harmonic theory of Allen and Feldman, in r²SCAN+rVV10 without spin, by our plane-wave PAW DFT code. That relaxed the cell's atoms again at its volume, to 0.003 eV/Å, and found its force constants by perturbation theory, at 500 eV and Γ. They were interpolated to 4×4×4 wavevectors, with the long-ranged forces of the Born charges. A mode's diffusivity sums its couplings to the others by the heat flux, and we gave that sum's delta function a Gaussian's standard deviation of 0.94 meV, which is four spacings of the lower half of the modes. The modes have Bose–Einstein statistics, and the structure is frozen at every temperature. Anharmonicity, the long free paths of sound waves, any electrons' heat and a film's interfaces are left out.", "known_error": "It usually reads low, and it failed its check on films. For about 55 bulk oxide glasses at room temperature, it gave a median 0.8 of the measured value, and 0.65 to 1.1 for eight in ten. About a quarter of those were measured as diffusivities, which we multiplied by our own heat capacities. For 19 oxide and nitride films the median was 0.8 too, but that range was 0.5 to 1.6, and it predicted the changes between one laboratory's films no better than assuming none. In–Zn and In–Ga–Zn oxides read 0.45 to 0.75, and no oxide of Hf or Zr could be checked. Other temperatures are nearly unchecked, and the cold values can be much lower still, as Si₃N₄'s was at 100 K.", "at_300_k_w_per_m_k": 0.787, "along_x_y_and_z_at_300_k_w_per_m_k": [0.803, 0.766, 0.793], "by_temperature_w_per_m_k": {"100 K": 0.434, "150 K": 0.58, "200 K": 0.678, "250 K": 0.744, "300 K": 0.787, "400 K": 0.839, "500 K": 0.866, "600 K": 0.882}}, "dielectric_response": {"method": "Perturbation theory in r²SCAN+rVV10 by our DFT code, on a shifted 2×2×2 mesh, with the ions' part from the harmonic modes at Γ. One soft mode can dominate that part in a cell.", "known_error": "These weren't themselves checked against measurements. In 356 oxide cells both constants were a median 2% above those of a method in VASP, whose static constant erred by about 25% against measured oxides. That one was 1.6 to 1.8 times too high for five of nine films with much La or Zr, and only 0.4 to 0.6 of the four highest measured constants, those of Nb₂O₅, SrTa₂O₆, LaLuO₃ and a bismuth borate.", "electronic_dielectric_constant": 4.43, "static_dielectric_constant": 30.1, "mean_born_charges_e": {"La": 4.2, "O": -2.65, "Zr": 4.97}}, "run_times": ["r²SCAN+rVV10 relaxation, perturbation theory with a field and Allen–Feldman sums in our DFT code (100 atoms): 642 s on 16 vCPUs (AMD EPYC)."]}